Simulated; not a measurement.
{"formula": "LaNiO2", "space_group": "P4/mmm", "property": "relaxed structure and ground state", "method": {"name": "PBE0", "program": "dft", "in_general": "The crystal is relaxed with density functional theory in a plane-wave PAW code, using PBE0, a hybrid functional with a quarter of exact exchange, with spin. DFT starts from a learned potential's guess (PET-MAD or PET-OMat) where that lies near the starting structure, and from the starting structure too where the guess goes far. A few collinear magnetic orders are tried wherever a moment survives, and the relaxation keeps the starting symmetry unless such an order lowers it. All this is at 0 K, for perfectly ordered crystals, without zero-point energy, spin–orbit coupling, a Hubbard U or long-range dispersion forces. Here r²SCAN relaxes each crystal first and searches its magnetic orders. PBE0 then relaxes it again on a coarser k-mesh, and its energy is corrected to the usual mesh by the change that r²SCAN shows between the two. In HSE06, where we tested it, that leaves an error of about 2 meV per atom in an insulator, and up to 20 in a metal. Where both functionals give a crystal no moments and a gap of over 0.15 eV, and r²SCAN shows that the coarser mesh displaces its structure, that is corrected in the same way.", "caveats": ["Elemental Ni's magnetic order and energy are in doubt, since its d orbitals have several states. In our tests in HSE06, a ferromagnet of lower symmetry lay 0.05 eV per atom below the cubic one that was compared."]}, "notes": ["Elemental Ni's magnetic order and energy are in doubt, since its d orbitals have several states. In our tests in HSE06, a ferromagnet of lower symmetry lay 0.05 eV per atom below the cubic one that was compared."], "caution": "Some of these results are doubtful; see the notes after them.", "values": {"volume_Å3_per_atom": 13.14, "density_g_per_cm3": 7.25, "formation_energy_eV_per_atom": -2.488, "magnetic_order": "antiferromagnetic", "net_spin_moment_μB_per_formula_unit": 0.0, "largest_atomic_spin_moment_μB": 1.02}, "structure": {"cell": {"a": 3.974, "c": 3.33}, "sites": [["La", "1a", 0, 0, 0], ["Ni", "1d", 0.5, 0.5, 0.5], ["O", "2e", 0, 0.5, 0.5]], "relaxed_in": "PBE0", "starting_structure": "a calculated one from the Materials Project", "before_relaxation": {"space_group": "P4/mmm", "cell": {"a": 4.002, "c": 3.339}, "sites": [["La", "1a", 0, 0, 0], ["Ni", "1d", 0.5, 0.5, 0.5], ["O", "2e", 0, 0.5, 0.5]]}}, "notes_on_the_results": {"notes": ["Relaxed LaNiO₂: space group P4/mmm, 4 atoms in the primitive cell, 13.14 Å³ per atom, 7.25 g/cm³", "Neighbours: La has 8 O at 2.59 Å and 8 Ni at 3.27 Å [LaO₈ cube]. Ni has 4 O at 1.99 Å and 8 La at 3.27 Å. O has 2 Ni at 1.99 Å (180° apart) and 4 La at 2.59 Å. The shortest La–La distance is 3.33 Å and Ni–Ni 3.33 Å.", "Formation energy: −2.488 eV per atom, from double hcp La (space group P6_3/mmc), fcc Ni (space group Fm-3m, antiferromagnetic in the lowest state that our search found in PBE0, unlike the real metal) and O₂ molecules.", "Magnetism: undecided, since PBE0 can't rank its best parallel and opposed orders. The results here are for the one that is antiferromagnetic, with no net moment. Spins are parallel out to 3.33 Å, and opposed in all of the Ni–Ni pairs at 3.97 Å and in all at 5.18 Å. The spins form alternating (110) layers, 2.8 Å apart. The pairs that O bridges at over 140° are Ni–O–Ni at 3.97 Å (180°), all opposed. The moments within atomic spheres, whose radii are about 0.4 of each atom's shortest bond and so grow with it, are Ni ±1.02 μB. r²SCAN searched the magnetic orders from ten collinear starts, and its best with opposed spins was then relaxed in PBE0, as were parallel spins. In PBE0 it lies 67 meV per Ni below them, give or take 80 on these k-meshes, which is too little to rank them. The order that can't be ranked against this one has a net moment. Only one of the two has a gap, so they may differ in the state of their orbitals and not just in the coupling of their spins. r²SCAN ranked the orders without a gap, which changes the couplings, so an order that wasn't tried in PBE0 may lie lower. So that difference isn't given as the energy between orders. In r²SCAN itself, the best order with opposed spins lies 76 meV per Ni below parallel spins.", "r²SCAN had relaxed the crystal to 13.14 Å³ per atom.", "Band gap (PBE0): not settled. The run ends with no gap, but an unscreened hybrid keeps a slight overlap of bands that its start had, so a gap of a few tenths of an eV isn't ruled out."]}, "run_times": {"this_calculation": ["r²SCAN single point, 18 runs: from 3 s (4 atoms, 160 k-points, spin-polarised) to 38 s (8 atoms, 882 k-points, spin-polarised) on 4 vCPUs, summing to 5.2 min.", "r²SCAN relaxation (4 atoms, 686 k-points, spin-polarised, 6 steps): 4 s on one H100 GPU.", "r²SCAN relaxation (4 atoms, 4,056 k-points, spin-polarised, 5 steps): 32 s on 4 vCPUs (Intel Xeon 6975P-C).", "r²SCAN relaxation (8 atoms, 350 k-points, spin-polarised, 5 steps): 7 s on 16 vCPUs (AMD EPYC).", "r²SCAN+U single point, 18 runs: from 4 s (4 atoms, 160 k-points, spin-polarised) to 29 s (8 atoms, 882 k-points, spin-polarised) on 4 vCPUs, summing to 3.1 min.", "r²SCAN+U search for the lowest filling of the orbitals, 2 runs (spin-polarised, light settings): 3 s (8 atoms, 45 k-points) and 7 s (4 atoms, 54 k-points) on 4 vCPUs.", "PBE0 single point (8 atoms, 216 k-points, spin-polarised): 58 s on 16 vCPUs (Intel Xeon).", "PBEsol+U single point, 6 runs (spin-polarised): from 5 s to 6 s (both of those: 8 atoms, 45 k-points) on 4 vCPUs (Intel Xeon), summing to 33 s.", "PBEsol+U search for the lowest filling of the orbitals, 3 runs (spin-polarised, light settings): from 7 s (4 atoms, 54 k-points) to 8 s (8 atoms, 45 k-points) on 4 vCPUs (Intel Xeon), summing to 23 s.", "PBE0 single point, 5 runs (spin-polarised): from 83 s (4 atoms, 432 k-points) to 4.2 min (8 atoms, 216 k-points) on 16 vCPUs, summing to 12 min.", "PBE0 relaxation (8 atoms, 216 k-points, spin-polarised, 5 steps): 53 s on 16 vCPUs (AMD EPYC).", "PBE0 relaxation (4 atoms, 432 k-points, spin-polarised, 6 steps): 8.4 min on 16 vCPUs (Intel Xeon).", "r²SCAN single point with band energies, 2 runs (8 atoms, 882 k-points, spin-polarised): 17 s (bands at 213 k-points) and 69 s (bands at 619 k-points) on 16 vCPUs (Intel Xeon).", "r²SCAN single point with band energies (8 atoms, 882 k-points, bands at 17 k-points, spin-polarised): 23 s on 4 vCPUs (Intel Xeon).", "Together these used 7.1 vCPU-hours and 4 s of an H100."]}}